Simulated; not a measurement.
{"material": "amorphous As₂₈Ge₂₈Te₂₃Se₂₁", "nominal_atomic_percent": {"As": 28.0, "Ge": 28.0, "Se": 21.0, "Te": 23.0}, "how_its_cells_were_made": "A learned potential (a NEP) cooled 6 melts of about 100 atoms (starting temperature 1200 K) at 0.7 K/ps, under 0.3 GPa, and another, PET-MAD, annealed them. VASP, in r²SCAN+rVV10 without spin, then relaxed each glass's atoms and volume at 0 K. The melts were cooled under a load, which was chosen to bring six trial glasses near their measured densities. So fast a quench leaves more disorder than a real glass has, and the composition may really crystallise or unmix.", "cell": "Number 5 of 6. One cell's values scatter about the glass's.", "atoms_in_the_cell": {"As": 28, "Ge": 28, "Se": 21, "Te": 23}, "structure": {"method": "A learned potential's quench, last relaxed in r²SCAN+rVV10 by our DFT code.", "cubic_cell_side_angstrom": 14.397, "positions_angstrom": {"As": [[3.64, 4.37, 0.46], [5.33, 10.19, 6.36], [8.79, 12.04, 7.41], [6.07, 11.54, 10.3], [4.19, 1.96, 0.15], [9.8, 10.44, 5.79], [2.13, 1.21, 1.21], [10.97, 0.5, 14.11], [9.71, 2.06, 1.33], [5.96, 1.0, 11.54], [12.41, 0.27, 10.72], [5.27, 4.33, 8.81], [4.31, 10.75, 13.63], [9.74, 13.47, 3.05], [6.05, 13.27, 1.13], [2.27, 13.26, 0.3], [0.93, 7.34, 10.12], [10.05, 11.24, 11.55], [6.08, 1.34, 1.61], [4.48, 13.21, 13.55], [11.39, 6.99, 8.27], [13.19, 1.11, 2.97], [8.07, 5.34, 6.1], [10.58, 3.25, 12.47], [5.72, 5.68, 0.03], [13.62, 13.23, 2.13], [10.7, 1.28, 3.46], [8.17, 10.51, 3.84]], "Ge": [[9.79, 8.58, 9.24], [8.4, 6.66, 2.83], [2.58, 5.52, 6.59], [12.58, 10.92, 12.64], [6.97, 10.55, 8.18], [7.72, 11.72, 12.25], [0.28, 6.15, 2.74], [10.23, 10.99, 9.09], [12.76, 1.87, 0.66], [0.86, 12.41, 5.63], [1.63, 7.77, 14.21], [10.98, 12.41, 4.87], [13.49, 13.06, 7.38], [12.55, 8.48, 0.71], [5.11, 3.39, 11.15], [9.43, 3.11, 10.26], [2.16, 9.35, 7.61], [2.62, 7.07, 11.96], [11.35, 13.01, 1.25], [2.9, 0.29, 3.38], [2.36, 7.31, 3.46], [4.9, 13.76, 9.98], [6.39, 2.21, 8.07], [3.95, 10.38, 11.13], [0.91, 9.46, 3.94], [12.84, 2.56, 11.66], [12.22, 6.08, 10.43], [9.72, 5.23, 7.93]], "Se": [[3.46, 11.36, 7.31], [11.4, 3.8, 1.13], [7.82, 1.23, 9.9], [7.56, 8.24, 8.46], [13.21, 11.78, 4.02], [10.82, 5.61, 12.32], [3.46, 7.79, 1.37], [3.51, 7.41, 7.83], [11.49, 14.05, 6.5], [5.1, 0.23, 7.71], [0.19, 5.51, 6.28], [3.02, 3.69, 8.1], [1.37, 9.69, 9.84], [9.76, 5.48, 4.42], [8.2, 5.1, 9.8], [0.24, 9.14, 6.32], [11.05, 10.81, 0.4], [13.41, 7.87, 11.48], [4.73, 7.85, 11.46], [14.39, 6.07, 0.34], [14.4, 2.51, 13.48]], "Te": [[6.76, 4.69, 2.23], [5.11, 1.41, 4.01], [14.19, 0.69, 8.88], [6.77, 10.04, 14.01], [12.78, 11.09, 8.97], [9.7, 8.66, 11.86], [6.78, 8.28, 4.08], [2.82, 4.33, 12.31], [6.97, 3.94, 12.92], [14.24, 4.02, 4.23], [2.54, 13.38, 10.84], [12.92, 8.06, 3.41], [14.02, 4.25, 10.04], [0.46, 10.09, 0.13], [6.31, 12.09, 4.83], [10.92, 2.92, 8.16], [13.74, 13.37, 12.63], [7.96, 13.86, 13.75], [3.89, 5.34, 4.37], [3.19, 12.22, 2.57], [9.72, 7.35, 0.84], [7.79, 2.71, 5.94], [1.4, 0.62, 5.47]]}}, "density": {"method": "The volume that VASP's r²SCAN+rVV10 gave after the learned potential's quench.", "known_error": "It was about 4% under the measured density in 32 chalcogenide glasses and films.", "g_per_cm3": 4.85}, "thermal_conductivity": {"method": "Calculated by the harmonic theory of Allen and Feldman, in r²SCAN+rVV10 without spin, by our plane-wave PAW DFT code. That relaxed the cell's atoms again at its volume, to 0.003 eV/Å, and found its force constants by perturbation theory, at 300 eV and Γ. They were interpolated to 4×4×4 wavevectors. The long-ranged forces of the Born charges are left out in this cell, where the filled and empty levels at that k-point, which may be a defect's, lie within 0.5 eV, and the levels there are smeared by 0.05 eV. A mode's diffusivity sums its couplings to the others by the heat flux, and we gave that sum's delta function a Gaussian's standard deviation of 0.39 meV, which is four spacings of the lower half of the modes. The modes have Bose–Einstein statistics, and the structure is frozen at every temperature. Anharmonicity, the long free paths of sound waves, any electrons' heat and a film's interfaces are left out.", "known_error": "It usually reads low, and it failed its check on changes. For about 35 chalcogenide glasses and films at room temperature, it gave a median of about 0.75 of the measured value, and 0.6 to 1.15 for eight in ten. Most bulk selenides read about 0.7, as did Ge₂Sb₂Te₅, the best-measured film, while one laboratory's films and two Te-rich glasses mostly read high. It followed the changes among bulk Ge–Ga–Se glasses, but among like tellurides it did worse than assuming none. Other temperatures are unchecked, and many such glasses soften or crystallise below 600 K.", "at_300_k_w_per_m_k": 0.15, "along_x_y_and_z_at_300_k_w_per_m_k": [0.141, 0.148, 0.16], "by_temperature_w_per_m_k": {"100 K": 0.137, "150 K": 0.144, "200 K": 0.147, "250 K": 0.149, "300 K": 0.15, "400 K": 0.151, "500 K": 0.151, "600 K": 0.152}}, "run_times": ["r²SCAN+rVV10 relaxation, perturbation theory and Allen–Feldman sums in our DFT code (100 atoms): 705 s on 16 vCPUs (AMD EPYC)."]}